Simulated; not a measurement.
{"formula": "Ca2GaGe2", "space_group": "P4/mbm", "property": "plasma frequency and Fermi velocity", "method": {"name": "r²SCAN", "program": "The DFT code and BoltzTraP2 26.3.1", "known_error": "In our tests on 28 metals, its plasma frequencies missed the measured ones by 13% in the median and were mostly too high, most of all in the magnets Fe and FeSn, at 1.7 and 2.6 times the measured."}, "notes": ["BoltzTraP2 interpolated the bands from 250 irreducible k-points. The sums over the Fermi surface are at 300 K, without spin–orbit coupling. The plasma frequency is Drude's, unscreened. All electrons are taken to have one mean free path λ, which isn't calculated. Correlations that make electrons heavier are left out."], "values": {"plasma_frequency_eV": 3.84, "rms_fermi_velocity_1e5_m_per_s": 5.62, "resistivity_times_mean_free_path_1e-16_ohm_m2": 20.9, "lowest_plasma_frequency_eV": 3.13, "highest_plasma_frequency_eV": 4.14, "resistivity_times_mean_free_path_along_best_axis_1e-16_ohm_m2": 20.1, "resistivity_times_mean_free_path_along_worst_axis_1e-16_ohm_m2": 22.9}, "structure": {"cell": {"a": 7.044, "c": 4.533}, "sites": [["Ca", "4g", 0.1744, 0.6744, 0], ["Ga", "2b", 0, 0, 0.5], ["Ge", "4h", 0.3727, 0.8727, 0.5]], "relaxed_in": "r²SCAN", "starting_structure": "a calculated one from the Alexandria database"}, "ground_state": {"method": "r²SCAN", "program": "dft", "energy_above_hull_meV_per_atom": 108, "magnetic_order": "none"}, "notes_on_the_results": {"notes": ["The plasma frequency is 4.14 eV in the ab plane and 3.13 along c, with a root mean square of 3.84. On their own k-mesh, these sums have 0.40 states per eV and atom at the Fermi level.", "The resistivity times λ is 20.1 × 10⁻¹⁶ Ω m² in the ab plane and 22.9 along c, with a harmonic mean of 20.9."]}, "run_times": {"this_property": ["r²SCAN single point with band energies (10 atoms, 192 k-points, bands at 45 k-points): 18 s on 4 vCPUs (AMD EPYC).", "r²SCAN single point with band energies, 4 runs (10 atoms, 192 k-points): from 10 s (bands at 105 k-points) to 16 s (bands at 320 k-points) on 16 vCPUs (AMD EPYC), summing to 49 s.", "BoltzTraP2, band interpolation and Boltzmann transport, 3 runs (10 atoms, 7 bands): from 5 s (45 irreducible k-points) to 8 s (250 irreducible k-points) on 4 vCPUs (AMD EPYC), summing to 19 s.", "Together these used 16 vCPU-minutes."]}}